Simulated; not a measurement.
{"formula": "MnFeAl2", "space_group": "Pmmm", "property": "magnetocrystalline anisotropy and orbital moments", "method": {"name": "r²SCAN with spin–orbit coupling, in the projected form, by second variation, summed by tetrahedra", "program": "dft", "known_error": "On 20 ferromagnetic metals in our tests, given their measured structures and orders, it had the measured easy direction for 16 and the anisotropy constant within a factor of two for 10, but another order can reverse its sign. r²SCAN has no unique form for spins that can tilt. On 60 random magnets with small cells, in the DFT code but with smearing, older PAW data and coarser k-meshes, the spin–orbit part in its multicollinear form, which we trust less, differed from the projected form's by a median of 21%, and had the other sign for 6. In the projected form, second variation came within 10% of self-consistent runs for 56 of the 58 of those that had both."}, "notes": ["In the calculated order, spins are opposed in all of the Fe–Fe pairs at 2.79 Å and in all of the Mn–Mn pairs at 2.79 Å. The real crystal's pattern can be another.", "An element's sites are numbered as they come in the structure.", "The remaining notes are on the crystal's structure and ground state.", "r²SCAN puts the magnetic metals Cr, Fe and Co too low in energy beside many of their compounds, so one that has been made can seem unstable, most of all where that element is among its competing phases.", "r²SCAN can give a metal moments that are too large, or that the real one lacks, and can choose the wrong order."], "caution": "The crystal's structure or ground state is in some doubt; see the notes after the results.", "structure": {"cell": {"a": 2.785, "b": 3.403, "c": 5.592}, "sites": [["Mn", "1a", 0, 0, 0], ["Fe", "1c", 0, 0, 0.5], ["Al", "2t", 0.5, 0.5, 0.2605]], "relaxed_in": "r²SCAN", "starting_structure": "a calculated one from the Alexandria database"}, "values": {"anisotropy_constant_MJ_per_m3": 0.0018, "anisotropy_energy_meV_per_magnetic_atom": 0.0003, "easy_axis": "a", "hard_axis": "b", "direction_is_clear_of_the_k_point_error": false, "orbital_moments_μB": {"spins along a": {"Mn": 0.017, "Fe": 0.045}, "spins along c": {"Mn": 0.016, "Fe": 0.046}}}, "ground_state": {"method": "r²SCAN", "program": "dft", "energy_above_hull_meV_per_atom": 29, "magnetic_order": "antiferromagnetic"}, "notes_on_the_results": {"notes": ["Spin–orbit coupling is added to the collinear state by second variation. In r²SCAN the spin moments within atomic spheres are Mn ±3.30, Fe ±2.18 μB. The magnetic atoms are taken to be those of Mn and Fe.", "The easiest direction comes out as a. Spins along c cost 0.0003 meV per magnetic atom more, and along b, the hardest, 0.0029. The barrier between the first two is K = 0.0018 MJ/m³, to within about 0.0115 from the k-points and how they are summed. K is too near its error, so which direction is easier isn't settled.", "In meV per magnetic atom, the energy along c less that along a is made of +0.0075 from spin–orbit coupling in second variation with smearing, −0.0008 from removing the smearing and −0.0064 from the dipolar fields between the atoms (without a sample's shape). Half the change in each element's spin–orbit energy is Mn −0.0016, Fe +0.0099, Al −0.0006. That splits what two elements cause together equally between them, and would add up to the first part if second order were exact.", "Orbital moments are means over a site's atoms, projected on orthogonalised (Löwdin) atomic orbitals, in second variation, and positive where parallel to the atom's spin.", "The dipolar part is summed over the spin density of the run without spin–orbit coupling. It leaves out each atom's field on itself, taking an atom to be all the points that lie nearest to it. With touching spheres as the atoms, it would be −0.0065 meV per magnetic atom, in place of −0.0064.", "In its projected form, r²SCAN sees the spin density only along the direction that is being tested, so a tilt of the spins away from that direction has no exchange field.", "The finest k-mesh has 3,456 points. The directions' energies are summed on it by tetrahedra, which have no smearing but converge more slowly with the k-mesh. The density, the spin and orbital moments and the elements' shares have a Gaussian smearing of 0.1 eV. The PAW data and the cutoff, of 561 eV, are the defaults of the DFT code.", "The anisotropy is for 0 K, and includes the dipolar energy. We haven't tested the orbital moments against measurements. The anisotropy belongs to the distorted crystal, and can be quite different in space group P4/mmm, with which the relaxation began.", "The remaining notes are on the crystal's structure and ground state.", "The crystal's relaxation began in space group P4/mmm with 4 atoms in the primitive cell, and didn't keep that symmetry.", "The crystal lies 29 meV per atom above another structure of this formula, one from our own calculations in space group I4/mmm.", "Against the structure on which the magnetic orders were first compared, the lowest one's relaxation strains the crystal by up to 11.0%."]}, "run_times": {"this_property": ["r²SCAN single point (8 atoms, 432 k-points, spin-polarised): 10 s on 4 vCPUs (Intel Xeon).", "NumPy and SciPy, dipolar sum over the spin density: 2 s on 4 vCPUs (Intel Xeon).", "r²SCAN single point with force-theorem magnetic anisotropy, continued from the converged state (8 atoms, 432 k-points, 3,456-point k-mesh for the non-self-consistent bands, spin-polarised): 2.0 min on 4 vCPUs (Intel Xeon).", "Together these used 8.8 vCPU-minutes."]}}